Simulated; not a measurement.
{"formula": "Sr3Ni4P4", "space_group": "Immm", "property": "relaxed structure and formation energy", "method": {"name": "r²SCAN", "program": "dft", "known_error": "On compounds other than oxides and halides in our tests, it missed measured formation enthalpies by 0.06 eV per atom and volumes by 1.6% on average. Its competing phases and elements may have used any of our builds. Put on one zero, their energies agreed within 0.13 meV per atom in nine of ten, but about one magnetic run in fifty ended in another state."}, "notes": ["A learned potential took the relaxation's first steps, and DFT finished it. No distortion of lower symmetry was looked for, except any that an order of spins or orbitals brings, so the crystal may be unstable against one.", "The hull is built from a list of measured and predicted phases of these elements, in the same method. Most of those were relaxed by a learned potential and then loosely by DFT, which in a few left the potential's cell as it was.", "In our tests the cohesive energies of 22 transition metals missed by 0.4 eV per atom on average, and a compound carries its elements' errors in proportion.", "The states at the Fermi level are averaged over about 0.1 eV.", "A label such as Sr1 counts that element's sites, in the structure's order.", "The formation energy is relative to fcc Sr (ferromagnetic in r²SCAN, unlike the real metal; the moments lower that metal by about 8 meV per Sr atom), ferromagnetic fcc Ni and black P (measured enthalpies usually start from red P or else from white P, which lies higher).", "Our list of phases has no other structure of this formula, so none was compared."], "values": {"formation_energy_eV_per_atom": -0.872, "energy_above_hull_meV_per_atom": 79, "cohesive_energy_eV_per_atom": 4.28, "band_gap_eV": 0.0, "states_at_fermi_level_per_eV_per_atom": 0.57, "unenhanced_sommerfeld_coefficient_mJ_per_K2_per_mol_of_atoms": 1.35, "density_g_per_cm3": 5.36, "volume_Å3_per_atom": 17.51, "magnetic_order": "none", "dimensions_of_bonding": 3, "is_polar": false, "nearest_neighbours_Å": {"Ni–P": 2.25, "Sr–P": 3.04, "Sr–Ni": 3.05}, "neighbours": {"Sr1": "4 Ni at 3.10 Å and 8 P at 3.15 Å", "Sr2": "6 P (2 at 3.04 and 4 at 3.13 Å) and 8 Ni (2 at 3.05, 4 at 3.12 and 2 at 3.13 Å) [1 more P at 3.46 Å]", "Ni1": "4 P (2 at 2.30 and 2 at 2.41 Å) [NiP₄ tetrahedron, angles 104 to 123°]", "Ni2": "3 P (2 at 2.25 and 1 at 2.28 Å) and 6 Sr (2 at 3.10 and 4 at 3.12 Å) [NiP₃ trigonal plane]", "P1": "2 Ni at 2.25 Å, 1 P at 2.45 Å and 6 Sr (2 at 3.04 and 4 at 3.15 Å)", "P2": "5 Ni (1 at 2.28, 2 at 2.30 and 2 at 2.41 Å) and 4 Sr at 3.13 Å"}, "shortest_distances_of_other_pairs_Å": {"Ni–Ni": 2.91, "Sr–Sr": 3.94}, "lowest_mixture_of_other_formulas": [{"formula": "SrNiP", "space_group": "Cmce", "share_of_atoms": 0.409, "formation_energy_eV_per_atom": -1.005, "structure_is_by_analogy": true}, {"formula": "SrNi5P3", "space_group": "Cmcm", "share_of_atoms": 0.409, "formation_energy_eV_per_atom": -0.764, "structure_is_from": "the Materials Project"}, {"formula": "SrP", "space_group": "P-62m", "share_of_atoms": 0.182, "formation_energy_eV_per_atom": -1.251, "structure_is_from": "the Materials Project"}], "energy_above_that_mixture_meV_per_atom": 79}, "structure": {"cell": {"a": 3.979, "b": 4.24, "c": 22.834}, "sites": [["Sr", "2a", 0, 0, 0], ["Sr", "4j", 0.5, 0, 0.149], ["Ni", "4i", 0, 0, 0.2499], ["Ni", "4j", 0.5, 0, 0.4007], ["P", "4i", 0, 0, 0.4464], ["P", "4j", 0.5, 0, 0.3006]], "relaxed_in": "r²SCAN", "before_relaxation": {"source": "a calculated one from the Alexandria database", "space_group": "Immm", "cell": {"a": 4.004, "b": 4.248, "c": 22.994}, "sites": [["Sr", "2a", 0, 0, 0], ["Sr", "4j", 0.5, 0, 0.1487], ["Ni", "4i", 0, 0, 0.2499], ["Ni", "4j", 0.5, 0, 0.4011], ["P", "4i", 0, 0, 0.4473], ["P", "4j", 0.5, 0, 0.301]]}}, "notes_on_the_results": {"notes": ["Through its 8 P, Sr1 shares faces with 4 Sr, edges with 8 Sr and 4 Ni, and corners with 8 Sr and 8 Ni. Through its 6 P, Sr2 shares faces with 2 Sr, edges with 4 Sr and 8 Ni, and corners with 8 Sr (Sr–P–Sr 137 to 138°) and 8 Ni. Through its 4 P, Ni1 shares edges with 4 Sr and 4 Ni, and corners with 8 Sr and 8 Ni (Ni–P–Ni 119 to 123°). Through its 3 P, Ni2 shares edges with 6 Sr, and corners with 4 Sr and 6 Ni (Ni–P–Ni 119 to 125°).", "The relaxed crystal is itself among the listed phases, one from Alexandria.", "No lower state came from starting with parallel or opposed spins."]}, "run_times": {"relaxation_and_ground_state": ["The learned potential PET-OMat, first guess at the structure, which DFT may not use (11 atoms): 7 s on 4 vCPUs (Intel Xeon).", "r²SCAN single point, 6 runs (11 atoms): from 10 s (200 k-points, light settings) to 25 s (200 k-points, spin-polarised, light settings) on 4 vCPUs (AMD EPYC), summing to 98 s.", "r²SCAN single point, 5 runs: from 8 s (11 atoms, 560 k-points) to 68 s (22 atoms, 100 k-points, spin-polarised, light settings) on 16 vCPUs, summing to 2.9 min.", "r²SCAN relaxation (11 atoms, 200 k-points, 5 steps): 12 s on 16 vCPUs (AMD EPYC).", "r²SCAN single point with band energies (11 atoms, 240 k-points, bands at 206 k-points): 11 s on 16 vCPUs (AMD EPYC).", "Together these used 59 vCPU-minutes."]}}